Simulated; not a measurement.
{"formula": "Ba4Ir3NbO12", "space_group": "R-3m", "property": "refractive index and optical absorption", "method": {"name": "r²SCAN by independent particles, moved to HSE06's gap, without excitons, local fields, phonons or spin–orbit coupling", "program": "dft", "known_error": "In our tests on 54 crystals with direct gaps over 1.2 eV, it missed the refractive index measured below the gap by 3% on average, while Abbe numbers were about a quarter too high, and absorption near the edge was often only half the measured."}, "notes": ["The onsets share the error of HSE06's gap. We have no test on such crystals, and in our tests on nine compounds of Pd, Pt or Ir without moments, none an oxide, fluoride or chloride, HSE06 missed the measured gap by 0.3 eV on average, either way.", "Coordinates of k are in the reciprocal axes of the conventional cell."], "caution": "Some of these results are doubtful; see the notes after them.", "structure": {"cell": {"a": 5.784, "c": 28.605}, "sites": [["Ba", "6c", 0, 0, 0.2143], ["Ba", "6c", 0, 0, 0.3707], ["Ir", "3a", 0, 0, 0], ["Ir", "6c", 0, 0, 0.0877], ["Nb", "3b", 0, 0, 0.5], ["O", "18h", 0.1599, 0.8401, 0.9563], ["O", "18h", 0.1637, 0.8363, 0.5394]], "relaxed_in": "r²SCAN", "starting_structure": "a guess, made by putting other elements into another crystal's structure, and relaxing or resizing it with learned potentials"}, "values": {"refractive_index_at_long_wavelengths": 2.63, "electronic_permittivity": 7.06, "refractive_index_at_589_nm": 2.82, "refractive_index_at_589_nm_by_polarisation": {"across c": 2.34, "along c": 3.78}, "birefringence_at_long_wavelengths": 0.854, "birefringence_at_589_nm": 1.439, "abbe_number": null, "onset_of_direct_absorption_at_1_per_μm_eV": 1.67, "onset_above_band_gap_eV": 0.47, "onset_of_direct_absorption_at_10_per_μm_eV": 1.99, "direct_absorption_at_589_nm_per_μm": 26, "efficiency_of_an_ideal_solar_cell_0.5_μm_thick_by_direct_absorption_percent": 18.9}, "ground_state": {"method": "r²SCAN", "program": "dft", "energy_above_hull_meV_per_atom": 0, "magnetic_order": "none"}, "notes_on_the_results": {"notes": ["Every transition is moved up by 0.91 eV, which makes the least direct gap 1.63 eV, as in HSE06. The band gap in HSE06 is 1.20 eV, and without phonons nothing is absorbed between the two.", "The transition across r²SCAN's least direct gap, at the zone-boundary point k = (0, 0.5, 1), is forbidden or nearly so: its Kane energy 2|p|²/m is under 0.01 eV. No transition at that point up to 3.0 eV higher has a mean Kane energy of 1 eV.", "The polarisations' onsets lie close together: their spread, from where one reaches 1 per μm to where all do, is 0.01 eV.", "Up to 9 eV, the mean ε₂, smoothed, has peaks of 8.7 at 2.1 eV, 4.0 at 4.0 eV and 7.7 at 6.7 eV.", "Light of 589 nm lies above the direct gap, so the index there is the real part of a complex one, which we haven't tested and which can change fast with the wavelength. The mean index doesn't rise from 656 nm to 486, where it is 3.24 and 2.24, so it has no Abbe number.", "The mean indices, the absorption, its onsets and the efficiency are from n and k averaged over the three principal polarisations, whose permittivities are the eigenvalues of the complex tensor. The electronic permittivity is the mean of those eigenvalues in the static limit, and so needn't be the mean index squared. At 589 nm the three polarisations have indices of 2.34, 2.34 and 3.78, and coefficients 4πk/λ of 2.7, 2.7 and 74 per μm. Where the polarisations differ much, a real film or powder can be far from their mean, depending on its grains' size and orientation.", "Sunlight (AM1.5G) offers 40.1 mA/cm² above the band gap of 1.20 eV, of which a film 500 nm thick on a mirror, with no reflection at its front, absorbs 23.1 by direct transitions. With only the radiative loss of a perfect absorber with that gap, a film's efficiency would be 18.9%. With so indirect a gap a real film also absorbs with a phonon's help, as silicon does, and could be far more efficient. That is as uncertain as the absorption near the edge.", "The shift exceeds the gap that it corrects, so the strength of the absorption near the edge is uncertain. If p, d or f levels of Ir form a band edge, spin–orbit coupling mixes them, which can brighten a weak or forbidden transition, though not one that parity forbids.", "Spin–orbit coupling, which is left out, narrows the least direct gap by 0.29 eV, and may move the onsets by as much.", "The remaining notes are on the crystal's structure and ground state.", "In r²SCAN, a gap as narrow as this crystal's is often half the real one, or less."]}, "run_times": {"this_property": ["HSE06 single point with band energies (20 atoms, 64 k-points, bands at 2 k-points): 45 s on 16 vCPUs (AMD EPYC).", "r²SCAN single point with independent-particle optics, 2 runs (20 atoms, 108 k-points): 25 s (1 k-point for the optics, 66 empty bands) and 29 min (100 empty bands) on 4 vCPUs (AMD EPYC).", "Together these used 2.1 vCPU-hours."]}}